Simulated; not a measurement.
{"formula": "SrMgSi2O6", "space_group": "C2/c", "property": "spin–orbit splittings at the band edges", "method": {"name": "r²SCAN with spin–orbit coupling", "program": "dft", "known_error": "In our tests on 11 semiconductors with no atom heavier than tellurium, r²SCAN's split-off energies were typically 5% under the measured ones (in Carrier and Wei, arXiv:cond-mat/0403409), while its gaps are usually too narrow, and its spin splittings have had only one test against measurement (Sakano et al., arXiv:1205.3005)."}, "notes": ["The bands, and so the gap, were made self-consistent with spin–orbit coupling, with no atom moved.", "The crystal has an inversion, which with time reversal keeps every level twofold, so no band's spins are split.", "Coordinates of k are in the reciprocal axes of the conventional cell.", "The remaining notes are on the crystal's structure and ground state.", "The gap in r²SCAN is typically 20 to 30% too narrow, by our tests."], "caution": "The crystal's structure or ground state is in some doubt; see the notes after the results.", "structure": {"cell": {"a": 10.059, "b": 10.295, "c": 5.567, "beta": 110.41}, "sites": [["Sr", "4e", 0, 0.1116, 0.25], ["Mg", "4e", 0, 0.7605, 0.25], ["Si", "8f", 0.1983, 0.4199, 0.1828], ["O", "8f", 0.1058, 0.2908, 0.0946], ["O", "8f", 0.1308, 0.1021, 0.7092], ["O", "8f", 0.1625, 0.4868, 0.4246]], "relaxed_in": "r²SCAN", "starting_structure": "a calculated one from the Alexandria database"}, "values": {"r²SCAN_gap_without_the_coupling_eV": 5.08, "r²SCAN_gap_with_the_coupling_eV": 5.08, "valence_top_at": "zone-boundary point k = (0, 1, 0)", "conduction_bottom_at": "Γ", "valence_spin_splitting_meV": 0, "valence_spin_splitting_coefficient_α_eV_Å": 0, "conduction_spin_splitting_meV": 0, "conduction_spin_splitting_coefficient_α_eV_Å": 0}, "ground_state": {"method": "r²SCAN", "program": "dft", "energy_above_hull_meV_per_atom": 114, "magnetic_order": "none"}, "notes_on_the_results": {"notes": ["Without the coupling, neither edge is a threefold level that lies clear of the other bands, so no split-off energy is given.", "The remaining notes are on the crystal's structure and ground state.", "The crystal lies 114 meV per atom above another structure of this formula, one from our own calculations in space group C2/c too but with its atoms arranged differently."]}, "run_times": {"this_property": ["r²SCAN+SOC single point with band energies (20 atoms, 36 k-points, with a search for the band edges over many further k-points): 12 s on 16 vCPUs (AMD EPYC)."]}}